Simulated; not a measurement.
{"formula": "BiFeO3", "space_group": "R3m", "property": "electric field gradients and quadrupole couplings", "method": {"name": "r²SCAN+U (U = 2.5 eV on Fe)", "program": "dft", "known_error": "In our tests on 74 crystals, none a known magnet or with a U, 83 quadrupole couplings lay typically 10% from the measured ones, but small ones can be far off, and in four salts with nearly degenerate d orbitals Fe's Mössbauer splittings were mostly 1.6 to 3 times too large."}, "notes": ["The gradients are for atoms at rest. Vzz is the tensor's principal value of largest size. A coupling is the size of eQVzz/h, for the isotope's tabulated quadrupole moment Q (Stone, IAEA, INDC(NDS)-0833, 2021, and for Bi arXiv:2503.19488). The gradients are calculated with harder PAW data than usual, which can change the gradients at elements other than Bi by about a tenth.", "Spin–orbit coupling is left out, which can move the gradients at and beside Bi. In our tests it moved some heavy elements' by next to nothing, and Bi's in Bi₂Se₃ by over half.", "The gradients are those of the magnetic state, whose order, uneven filling of the orbitals or slight distortion can give a site a gradient or an asymmetry that the structure's symmetry forbids. Where it makes a site's atoms differ, the largest is given. An NQR line leaves out the hyperfine field of that order, which would split it.", "The remaining notes are on the crystal's structure and ground state.", "A real form can lie above another if it is made at high pressure or temperature. DFT can also misrank two forms, as r²SCAN puts rutile above anatase, and hcp Co above bcc.", "In our tests on oxides, the gap in r²SCAN with a U missed measured ones by 0.5 eV on average, and was about as often too wide as too narrow.", "r²SCAN+U can choose the wrong magnetic order, or give one to a crystal that really has none."], "structure": {"cell": {"a": 5.626, "c": 7.113}, "sites": [["Bi", "3a", 0, 0, 0], ["Fe", "3a", 0, 0, 0.4245], ["O", "9b", 0.1575, 0.8425, 0.2181]], "relaxed_in": "r²SCAN+U (U = 2.5 eV on Fe)", "starting_structure": "a calculated one from the Materials Project"}, "values": {"sites": {"Bi": {"Vzz_1e21_V_per_m2": -64.2, "asymmetry": 0.0, "Vzz_axis": "along c", "isotope": "209Bi", "quadrupole_coupling_size_MHz": 655, "highest_NQR_line_MHz": 109}, "Fe": {"Vzz_1e21_V_per_m2": 2.79, "asymmetry": 0.0}, "O": {"Vzz_1e21_V_per_m2": -4.48, "asymmetry": 0.31, "isotope": "17O", "quadrupole_coupling_size_MHz": 2.77, "highest_NQR_line_MHz": 0.817}}}, "ground_state": {"method": "r²SCAN+U", "program": "dft", "energy_above_hull_meV_per_atom": 23, "magnetic_order": "antiferromagnetic"}, "notes_on_the_results": {"notes": ["By Löwdin's projections, Bi's p orbital along the axis of Vzz holds 0.68 electrons, and the two across it 0.52 each on average. These counts move charge from anions to cations, so they compare only between sites with like neighbours, and to about 0.03 electron. So small an imbalance says little about the gradient.", "The remaining notes are on the crystal's structure and ground state.", "Another structure of this formula, a measured one (COD 2102909) in space group R3c, lies 20 meV per atom below the crystal."]}, "run_times": {"this_property": ["r²SCAN+U single point with electric field gradients (10 atoms, 7×7×7 k-mesh, spin-polarised, 800 eV cutoff): 38 s on 4 vCPUs (AMD EPYC).", "r²SCAN+U single point (10 atoms, 7×7×7 k-mesh, spin-polarised): 32 s on 4 vCPUs (AMD EPYC).", "Together these used 4.7 vCPU-minutes."]}}